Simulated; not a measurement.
{"material": "A free film of cubic (Fm-3m) HfO2 with (111) faces, 8 layers of cations thick, at its crystal's own lattice, bare", "series": ["A free film of HfO2 with faces that come from the fluorite cube's {111}, 8 layers of cations thick, at its crystal's own lattice, bare. What changes is the phase and its face.", "A free film of cubic (Fm-3m) HfO2 with (111) faces, at its crystal's own lattice, bare. What changes is the thickness.", "A free film of a compound in the phase cubic (Fm-3m) with (111) faces, 8 layers of cations thick, at its crystal's own lattice, bare. What changes is the compound."], "method": "Plane-wave PAW DFT in VASP 6.6.1, with static nuclei and a 600 eV cutoff, on a neutral periodic film of Hf32O64 with 14 Å of vacuum and a dipole correction. It was cut from the crystal's r²SCAN+rVV10 structure (indexed on a cell of 5.040, 5.040 and 5.040 Å at 90.0°, 90.0° and 90.0°), with a face of 7.127 × 7.127 Å at 60.0°. Energies are on a 1×2 k-mesh that is shifted off Γ. Levels are on a 2×2 one with Γ, which can miss a band's edge, and so are HSE06's energies, as differences from r²SCAN+rVV10's. One-shot HSE06 is HSE06's energy and levels on r²SCAN+rVV10's orbitals, without self-consistency. There is no vibrational energy, substrate or electrode. The learned potential PET-MAD, with an electrostatic term of ours, relaxed 237 arrangements of a face on 1 cut between the layers of cations, with the inside held, and then 16 whole films. With its steps, r²SCAN+rVV10 relaxed 3 structures, and this is the lowest that keeps the phase. The others ended -1.42 and -1.42 eV from it. No larger cell was searched, and no other phase unless the film fell into it. It was held to the symmetry that it was cut with. The other functionals' values are single points on that structure and on its crystal's. By our own marks, a film keeps its phase if at most a twentieth of its middle layers' bonds break, as few are new, and as vectors they lie within 0.11 Å of the crystal's on average. A bond that moves by over 1.2 Å counts as broken.", "known_errors": ["r²SCAN+rVV10's bare surface energies, as means over Wulff shapes, against 17 measured on oxides, nearly all by calorimetry on powders: 28% off on average (our mark is 25%), and 7 are too large in size; the changes between them are 79% off (mark 50%), and 37 of 49 go the right way. This missed our marks. The measurements disagree too: monoclinic ZrO2 has 3.45 J/m² by its heat of solution (Radha et al., 2009), and 1.93 by that of adsorbing water (Drazin and Castro, 2015).", "r²SCAN+rVV10's shifts of the outer atoms, against 18 from diffraction on TiO2, Al2O3, MgO and ZnO: 64% off on average (our mark is 40%), and 12 are too large in size; 16 of 18 have the right sign. This missed our marks.", "The crystals' ionisation energies in HSE06, one-shot or self-consistent, against 9 from photoemission on oxides and GaN: 7% off on average (our mark is 10%), and 3 are too large in size; the changes between them are 71% off (mark 50%), and 24 of 27 go the right way. This missed our marks.", "A search with twice the effort, from another seed, found a lower form, by over 0.02 J/m², in 0 of 40 bare films that keep their phase. The largest gain was 0.00 J/m², or 0% of their mean surface energy.", "The records give the forms so found, but a film with no such start may have missed as much.", "In PBEsol, Quantum ESPRESSO's energies for each area differ from VASP's by 1.1% on average, in 82 of our bare films.", "On average over the 348 of our bare HfO2 films that had both, one-shot HSE06 differs from self-consistent HSE06 by 0.3% in the energy for each area, +0.05 eV (+0.6%) in the ionisation energy and +0.13 eV (+2.5%) in the gap.", "Another code, our DFT code, with its own PAW files, puts the polar, antipolar and tetragonal crystals' r²SCAN+rVV10 energies over the monoclinic's within 2.1 meV per cation of VASP's, and within 3.5%."], "thickness_at_the_crystal's_density_nm": 2.33, "r²SCAN+rVV10_phase": "Of the 160 bonds that its middle has as cut, it has broken 0, and it has made 0 new. As vectors they lie 0.00 Å from the crystal's. The coordination there is 8.0. So it keeps its phase, but only while its symmetry is held. Without its symmetry, the lowest film that was found lies 1.42 eV a cell (45 meV per cation) lower in r²SCAN+rVV10, at the same lattice. Of the 160 bonds that that one's middle has as cut, it has broken 0, and it has made 0 new. As vectors they lie 0.23 Å from the crystal's. The coordination there is 6.9. So it has left its phase, as it was cut. Of the compound's crystals that we calculated, each turned and strained to fit, the nearest to its middle is tetragonal (P4₂/nmc), with the atoms a root-mean-square 0.02 Å off, and the next is cubic P-43m (the rhombohedral R3m phase before any strain), at 0.16 Å.", "energies": {"about": "The film's energy over that of its crystal, for the area of its two faces, so it's their mean.", "surface_energy_J_per_m2": {"r²SCAN+rVV10": 1.342, "r²SCAN": 1.083, "PBEsol": 1.04, "LDA": 1.303, "one-shot HSE06": 0.977, "spread_as_percent_of_the_main_value": 27}, "the_compound's_usual_phase": "monoclinic (P2₁/c)", "the_film's_energy_over_that_phase's_crystal_meV_per_cation": {"r²SCAN+rVV10": 433.5, "r²SCAN": 419.1, "PBEsol": 382.0, "LDA": 389.6, "one-shot HSE06": 405.7}, "its_own_crystal's_part_of_that_meV_per_cation": {"r²SCAN+rVV10": 203.1, "r²SCAN": 233.2, "PBEsol": 203.4, "LDA": 166.0, "one-shot HSE06": 238.1}}, "r²SCAN+rVV10_stress": {"about": "The film's stress beyond its crystal's, as the mean of its two faces. It's positive where a face would shrink, and x is along the cell's first axis.", "surface_stress_N_per_m": {"xx": 6.43, "yy": 6.42, "xy": -0.01}}, "levels_eV": {"the_top's_vacuum_over_the_bottom's": {"r²SCAN+rVV10": 0.0, "r²SCAN": 0.0, "PBEsol": 0.0, "LDA": 0.0}, "about_the_edges": "Against the vacuum beside each face. The film's own edges are its last filled and first empty levels, wherever in the film they lie. The crystal's edges are those of the bulk, placed by the mean potential at the middle layers' cations, so they leave out surface states and confinement.", "the_film's_own_edges": {"r²SCAN+rVV10": {"top": {"ionisation_energy": 7.22, "electron_affinity": 2.83}, "bottom": {"ionisation_energy": 7.22, "electron_affinity": 2.83}, "gap": 4.38}, "one-shot HSE06": {"top": {"ionisation_energy": 7.92, "electron_affinity": 2.37}, "bottom": {"ionisation_energy": 7.92, "electron_affinity": 2.37}, "gap": 5.55}}, "the_crystal's_edges": {"r²SCAN+rVV10": {"top": {"ionisation_energy": 7.2, "electron_affinity": 2.91}, "bottom": {"ionisation_energy": 7.2, "electron_affinity": 2.91}, "gap": 4.3}, "one-shot HSE06": {"top": {"ionisation_energy": 7.9, "electron_affinity": 2.45}, "bottom": {"ionisation_energy": 7.9, "electron_affinity": 2.45}, "gap": 5.45}}}, "r²SCAN+rVV10_structure": {"about": "Coordinations are Hoppe's effective ones, with their weighted bond lengths. An anion's charge is Bader's, with its hydrogens'. A face's anions are those down to 1.2 Å under its outer layer of cations.", "space_group_within_0.05_A": "P-3m1", "its_cut_leaves_two_like_faces": true, "the_crystal": {"coordination": 8.0, "bond_A": 2.182, "bader_charge_e": 2.7, "anions": ["8 O on 4 cations at 2.18 Å, -1.35 e"]}, "layers_of_cations_from_the_top": {"coordination": [7.0, 8.0, 8.0, 8.0, 8.0, 8.0, 8.0, 7.0], "bond_A": [2.182, 2.179, 2.184, 2.183, 2.183, 2.184, 2.179, 2.182], "bader_charge_e": [2.68, 2.7, 2.7, 2.7, 2.7, 2.7, 2.7, 2.68]}, "spacings_between_them_A": [2.866, 2.923, 2.912, 2.915, 2.912, 2.923, 2.866], "their_changes_from_the_crystal's_percent": [-1.5, 0.5, 0.1, 0.2, 0.1, 0.5, -1.5], "each_face's_anions_and_any_foreign_ones_inside": {"top": ["4 O on 3 cations at 2.20 Å, -1.35 e", "4 O on 4 cations at 2.17 Å, -1.35 e"], "bottom": ["4 O on 3 cations at 2.20 Å, -1.35 e", "4 O on 4 cations at 2.17 Å, -1.35 e"]}, "cell_A": [[7.127, 0.0, 0.0], [3.564, 6.172, 0.0], [0.0, 0.0, 35.9]], "fractional_positions": {"O": "0.1667 0.1667 0.8049; 0.6667 0.6667 0.8049; 0.1667 0.6667 0.8049; 0.6667 0.1667 0.8049; 0.3333 0.3333 0.7627; 0.8333 0.8333 0.7627; 0.8333 0.3333 0.7627; 0.3333 0.8333 0.7627; 0.5000 0.5000 0.7236; 0.0000 0.0000 0.7236; 0.5000 0.0000 0.7236; 0.0000 0.5000 0.7236; 0.6667 0.6667 0.6828; 0.1667 0.1667 0.6828; 0.1667 0.6667 0.6828; 0.6667 0.1667 0.6828; 0.8333 0.8333 0.6420; 0.3333 0.3333 0.6420; 0.8333 0.3333 0.6420; 0.3333 0.8333 0.6420; 0.0000 0.0000 0.6014; 0.5000 0.5000 0.6014; 0.5000 0.0000 0.6014; 0.0000 0.5000 0.6014; 0.1667 0.1667 0.5609; 0.6667 0.6667 0.5609; 0.1667 0.6667 0.5609; 0.6667 0.1667 0.5609; 0.3333 0.3333 0.5203; 0.8333 0.8333 0.5203; 0.8333 0.3333 0.5203; 0.3333 0.8333 0.5203; 0.5000 0.5000 0.4797; 0.0000 0.0000 0.4797; 0.5000 0.0000 0.4797; 0.0000 0.5000 0.4797; 0.6667 0.6667 0.4391; 0.1667 0.1667 0.4391; 0.1667 0.6667 0.4391; 0.6667 0.1667 0.4391; 0.8333 0.8333 0.3986; 0.3333 0.3333 0.3986; 0.8333 0.3333 0.3986; 0.3333 0.8333 0.3986; 0.0000 0.0000 0.3580; 0.5000 0.5000 0.3580; 0.5000 0.0000 0.3580; 0.0000 0.5000 0.3580; 0.1667 0.1667 0.3172; 0.6667 0.6667 0.3172; 0.1667 0.6667 0.3172; 0.6667 0.1667 0.3172; 0.3333 0.3333 0.2764; 0.8333 0.8333 0.2764; 0.8333 0.3333 0.2764; 0.3333 0.8333 0.2764; 0.5000 0.5000 0.2373; 0.0000 0.0000 0.2373; 0.5000 0.0000 0.2373; 0.0000 0.5000 0.2373; 0.1667 0.1667 0.1951; 0.6667 0.6667 0.1951; 0.1667 0.6667 0.1951; 0.6667 0.1667 0.1951", "Hf": "0.0000 0.0000 0.7830; 0.0000 0.5000 0.7830; 0.5000 0.0000 0.7830; 0.5000 0.5000 0.7830; 0.3333 0.3333 0.7031; 0.3333 0.8333 0.7031; 0.8333 0.3333 0.7031; 0.8333 0.8333 0.7031; 0.6667 0.6667 0.6217; 0.6667 0.1667 0.6217; 0.1667 0.6667 0.6217; 0.1667 0.1667 0.6217; 0.0000 0.0000 0.5406; 0.0000 0.5000 0.5406; 0.5000 0.0000 0.5406; 0.5000 0.5000 0.5406; 0.3333 0.3333 0.4594; 0.3333 0.8333 0.4594; 0.8333 0.3333 0.4594; 0.8333 0.8333 0.4594; 0.6667 0.6667 0.3783; 0.6667 0.1667 0.3783; 0.1667 0.6667 0.3783; 0.1667 0.1667 0.3783; 0.0000 0.0000 0.2969; 0.0000 0.5000 0.2969; 0.5000 0.0000 0.2969; 0.5000 0.5000 0.2969; 0.3333 0.3333 0.2170; 0.3333 0.8333 0.2170; 0.8333 0.3333 0.2170; 0.8333 0.8333 0.2170"}}, "run_times": ["a crystal's r²SCAN+rVV10 relaxation in VASP, with steps from PET-MAD, 6 runs (12 atoms): 264 to 519 s each on 8 vCPUs (AMD EPYC).", "a search of the faces with the learned potential PET-MAD, 2 runs (96 atoms): 390 to 636 s each on 16 vCPUs (AMD EPYC, Intel Xeon).", "a film's r²SCAN+rVV10 relaxation in VASP, with steps from PET-MAD, 5 runs (96 atoms): 1,604 to 2,471 s each on 32 vCPUs (AMD EPYC, Intel Xeon).", "a film's single points in VASP, in r²SCAN+rVV10, r²SCAN, PBEsol and the LDA, with Bader's charges by critic2 (96 atoms): 1,502 s on 32 vCPUs (AMD EPYC).", "a film's one-shot HSE06 single point in VASP, after one in r²SCAN+rVV10 (96 atoms): 3,147 s on 32 vCPUs (Intel Xeon).", "a crystal's single points in VASP, in r²SCAN+rVV10, r²SCAN, PBEsol and the LDA, with Bader's charges by critic2, 2 runs (12 atoms): 202 to 262 s each on 8 vCPUs (AMD EPYC).", "a crystal's one-shot HSE06 single point in VASP, after one in r²SCAN+rVV10, 3 runs (12 atoms): 135 to 287 s each on 8 vCPUs (AMD EPYC).", "a crystal's r²SCAN+rVV10 relaxation in VASP, with steps from PET-MAD, 3 runs (12 to 24 atoms): 415 to 482 s each on 16 vCPUs (AMD EPYC).", "a crystal's single points in VASP, in r²SCAN+rVV10, r²SCAN, PBEsol and the LDA, with Bader's charges by critic2 (12 atoms): 176 s on 16 vCPUs (AMD EPYC)."]}